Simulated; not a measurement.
{"formula": "Ca2MnAl2Si3O12(OH)", "space_group": "P2_1/m", "property": "orbital make-up of the electronic states", "method": {"name": "r²SCAN+U (U = 1.7 eV on Mn), with Löwdin's projections of the states", "program": "our DFT code", "known_error": "In our tests on eleven compounds of Cr to Ni, VASP's U, which acts on other orbitals than our DFT code's, gave the d states 1 to 9 points more of the valence edge, in one made the lowest empty state another band's, and moved the d states' centre up by up to 0.4 eV and the anion's p down by up to 0.6 in the five where those were compared, while another choice of orbitals often changes a share by 10 to 60% of itself."}, "notes": ["Our DFT code projects the states on free atoms' orbitals, made orthogonal by Löwdin's method, and our own script averages over energy, so counts and shares are approximate.", "A shell's centre is the mean energy of the middle 80% of its filled states, over all its element's atoms, and its marks are the means around their 10% and 90% points. Its count includes its share of the bonds, so a formally empty shell has one too.", "What a shell has below the lowest energy that is counted, as in the 2s bands of N, O and F, is left out, so its count can be short.", "Energies are from the valence-band top, and states are counted down to −12 eV. A shell may have gaps between its marks, so its centre is a mean and needn't be a level. Weight in a distant band can pull a mark far out, and the centre too.", "The U lowers the filled states of the shell that it acts on and raises the empty ones, so these figures depend on its size.", "The shares of the highest filled and the lowest empty state are means over any states that are degenerate with them. Those within 0.3 eV can differ, since a flatter band nearby can outweigh that state.", "The rest of the states lies in shells that aren't named, such as most elements' outer s, or in no orbital, as between the atoms. Most metals' empty p shells aren't projected on, so their neighbours' counts and shares take in part of that weight.", "The empty d shell of Ca is projected on for the shares, and not for the counts.", "The d shell of Ca is wide enough to take in part of the neighbours' states, so its weight in the filled states can be too high.", "The remaining notes are on the crystal's structure and ground state.", "In our tests on oxides, the gap in r²SCAN with a U missed measured ones by 0.5 eV on average, and was about as often too wide as too narrow.", "r²SCAN+U can choose the wrong magnetic order, or give one to a crystal that really has none."], "caution": "The crystal's structure or ground state is in some doubt; see the notes after the results.", "values": {"filled_shells": {"Mn 3d": {"electrons_per_atom": 4.9, "centre_eV": -3.28, "lower_mark_eV": -5.5, "upper_mark_eV": -0.7}, "Al 3p": {"electrons_per_atom": 0.7, "centre_eV": -4.9, "lower_mark_eV": -7.3, "upper_mark_eV": -2.6}, "H 1s": {"electrons_per_atom": 0.3, "centre_eV": -6.74, "lower_mark_eV": -8.1, "upper_mark_eV": -4.5}, "Si 3p": {"electrons_per_atom": 0.9, "centre_eV": -4.82, "lower_mark_eV": -6.8, "upper_mark_eV": -2.4}, "O 2p": {"electrons_per_atom": 5.2, "centre_eV": -3.23, "lower_mark_eV": -6.3, "upper_mark_eV": -1.2}}, "shares_within_0.3_eV_of_the_valence_band_top_percent": {"O 2p": 56, "Mn 3d": 38, "Si 3p": 1, "the rest": 4}, "shares_within_0.3_eV_of_the_conduction_band_bottom_percent": {"Mn 3d": 53, "O 2p": 36, "Si 3p": 1, "Al 3p": 1, "the rest": 9}, "shares_of_the_highest_filled_state_percent": {"O 2p": 58, "Mn 3d": 36, "Si 3p": 1, "the rest": 4}, "shares_of_the_lowest_empty_state_percent": {"Mn 3d": 54, "O 2p": 33, "Si 3p": 2, "Al 3p": 1, "the rest": 10}}, "structure": {"cell": {"a": 8.834, "b": 5.698, "c": 10.131, "beta": 115.55}, "sites": [["Ca", "2e", 0.2473, 0.25, 0.3482], ["Ca", "2e", 0.4034, 0.25, 0.0713], ["Mn", "2e", 0.2959, 0.25, 0.7219], ["Al", "2a", 0, 0, 0], ["Al", "2c", 0, 0, 0.5], ["H", "2e", 0.0605, 0.25, 0.83], ["Si", "2e", 0.6602, 0.25, 0.4547], ["Si", "2e", 0.6833, 0.25, 0.7734], ["Si", "2e", 0.8138, 0.25, 0.1806], ["O", "2e", 0.0604, 0.25, 0.6322], ["O", "2e", 0.0891, 0.25, 0.934], ["O", "2e", 0.4882, 0.25, 0.3139], ["O", "2e", 0.5295, 0.25, 0.8178], ["O", "2e", 0.6104, 0.25, 0.5941], ["O", "2e", 0.9312, 0.25, 0.0915], ["O", "2e", 0.9554, 0.25, 0.3554], ["O", "4f", 0.2025, 0.5177, 0.1652], ["O", "4f", 0.2295, 0.5102, 0.5316], ["O", "4f", 0.3079, 0.5218, 0.8575]], "relaxed_in": "r²SCAN+U (U = 1.7 eV on Mn)", "starting_structure": "a calculated one from the Materials Project"}, "ground_state": {"method": "r²SCAN+U", "program": "our DFT code", "energy_above_hull_meV_per_atom": 0, "magnetic_order": "antiferromagnetic"}, "notes_on_the_results": {"notes": ["The remaining notes are on the crystal's structure and ground state.", "The electrons with a U may settle in several states, and this is the lowest that a search found in this cell."]}, "run_times": {"this_property": ["Our DFT code, r²SCAN+U single point with density of states, 2 runs (88 atoms, 36 k-points, 210-point k-mesh for the density of states, spin-polarised): 6.9 to 11 min each on 16 vCPUs (AMD EPYC).", "Of these, the runs added for the analysis of the shells (methods run: r²SCAN+U) used 3.0 vCPU-hours.", "Of these, the runs added for the analysis of the band edges (methods run: r²SCAN+U) used 1.8 vCPU-hours.", "A calculation may also rest on runs that weren't added for it."]}}